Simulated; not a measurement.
{"formula": "NbNi9Al2", "space_group": "P4/mmm", "property": "magnetic ground state among collinear orders", "method": {"name": "r²SCAN", "program": "dft", "known_error": "On metals of V to Ni other than oxides and halides in our tests, it told rightly whether a magnet has a net moment or is an antiferromagnet in 82 of 96, made strong magnets' net moments 14% too large on average, and gave moments to 13 of 22 that have no magnetic order. Its competing phases and elements may have used any of our builds. Put on one zero, their energies agreed within 0.13 meV per atom in nine of ten, but about one magnetic run in fifty ended in another state."}, "notes": ["The moments are spins alone, and a site's is that within a sphere whose radius is about 0.4 of its atom's shortest bond.", "A label such as Ni2 counts that element's sites, in the structure's order.", "Moments that are too large can reverse the polarisation's sign, as they do in iron.", "In our tests r²SCAN made most magnetic metals' net moments too large, a few by over half. A weak moment can be several times too large, and even a large one may not be real."], "caution": "Some of these results are doubtful; see the notes after them.", "structure": {"cell": {"a": 3.581, "c": 10.574}, "sites": [["Nb", "1a", 0, 0, 0], ["Ni", "1c", 0.5, 0.5, 0], ["Ni", "2e", 0, 0.5, 0.5], ["Ni", "2h", 0.5, 0.5, 0.3367], ["Ni", "4i", 0, 0.5, 0.1718], ["Al", "2g", 0, 0, 0.3392]], "relaxed_in": "r²SCAN", "starting_structure": "a calculated one from the Materials Project"}, "values": {"magnetic_order": "ferromagnetic", "kind_of_order_is_decided_in_this_method": false, "net_moment_μB_per_formula_unit": 0.74, "magnetisation_T": 0.064, "site_moments_μB": {"Nb": -0.03, "Ni2": 0.21, "Ni3": 0.19, "Ni4": 0.04}, "spin_polarisation_at_fermi_level_percent": -75, "list_of_orders": [{"order": "parallel spins", "energy_meV_per_magnetic_atom": 0}, {"order": "spins opposed in all of the Ni3–Ni3 pairs at 7.12 Å", "energy_meV_per_magnetic_atom": 0.5}, {"order": "no moments", "energy_meV_per_magnetic_atom": 5.3}]}, "ground_state": {"method": "r²SCAN", "program": "dft", "energy_above_hull_meV_per_atom": 0}, "notes_on_the_results": {"notes": ["By their coarse meshes of k-points, the list's energies can be several meV off.", "The polarisation is averaged over about 0.1 eV, and is negative since it favours the minority spin.", "The magnetic order is undecided, since the lowest states are too close to rank with confidence. One of them has opposed spins and no net moment, and the values are for another. DFT often gives a metal weak moments that the real one lacks, so this one's may not be real.", "This is the lowest state found from 13 collinear starts. The list's distances and energies, per magnetic atom, are from rougher runs with fewer k-points, on the structure relaxed from parallel spins. With the full k-points, and relaxed only where that promised a gain, the best other state lies 0.2 meV per magnetic atom higher. The atoms that count as magnetic here are 4/9 of the Ni."]}}